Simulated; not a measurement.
{"formula": "Ru2B3", "space_group": "P6_3/mmc", "property": "core-level shift in X-ray photoemission", "of": {"line": "B 1s", "reference": "ZrB₂, in space group 191"}, "method": {"name": "r²SCAN without spin–orbit coupling, with a core electron lifted to the Fermi level on one atom in a supercell of 90 atoms, and the valence electrons relaxed (ΔSCF). Our own script subtracts the reference crystal's result", "program": "VASP 6.6.1", "known_error": "In our tests on 43 lines of metals it missed the measured shifts by 0.3 eV on average, and Pd's and Pt's in intermetallics were about 0.6 too high."}, "notes": ["The sites of B are numbered as the structure lists them, and a value without a site is the mean over its atoms.", "A positive shift is a higher binding energy than the reference's. The initial-state part is from the level's depth in the ground state, and the screening part is positive where the hole is screened less well than in the reference. Satellites, vibrations and surfaces are left out.", "The level's depth is from the crystal's own cell, and the screening part from two runs of the supercell with the same settings, with the hole and without. There the hole's atom is a species of its own, and the others may have softer PAW files.", "The reference was calculated at its measured structure."], "values": {"binding_energy_from_the_fermi_level_eV": 188.25, "binding_energy_shift_eV": 0.35, "initial_state_part_eV": 0.57, "screening_part_eV": -0.21, "binding_energy_from_the_fermi_level_by_site_eV": {"B1": 188.06, "B2": 188.35}, "binding_energy_shift_by_site_eV": {"B1": 0.16, "B2": 0.45}, "initial_state_part_by_site_eV": {"B1": 0.55, "B2": 0.57}, "screening_part_by_site_eV": {"B1": -0.39, "B2": -0.12}, "counted_from": "the Fermi level", "reference_counted_from": "the Fermi level"}, "structure": {"cell": {"a": 2.91, "c": 12.758}, "sites": [["Ru", "4f", "1/3", "2/3", 0.6399], ["B", "2c", "1/3", "2/3", 0.25], ["B", "4f", "1/3", "2/3", 0.0309]], "relaxed_in": "r²SCAN", "starting_structure": "a measured one from the Crystallography Open Database"}, "ground_state": {"method": "r²SCAN", "program": "our DFT code", "energy_above_hull_meV_per_atom": 0, "magnetic_order": "none"}, "run_times": {"this_property": ["VASP, r²SCAN ground state with its core levels, 2 runs: 29 s (3 atoms, 8,379 k-points) and 52 s (10 atoms, 1,156 k-points) on 16 vCPUs (AMD EPYC).", "VASP, r²SCAN ΔSCF core-level binding energy from a ground state and a core-hole run, 3 runs (48 k-points): from 12 min to 14 min (both of those: 90 atoms) on 16 vCPUs (AMD EPYC), summing to 38 min.", "Together these used 10 vCPU-hours.", "Its runs, timed or not, include those on its reference."]}}